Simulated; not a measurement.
{"formula": "PrCr2Si2C", "space_group": "P4/mmm", "property": "Raman spectrum", "method": {"name": "harmonic modes at Γ, from force constants by displacements in r²SCAN", "program": "Our DFT code, with our own scripts for the modes and their symmetries", "known_error": "In our tests on 8 metals, half of 23 measured Raman lines were met within 2.1%, but three were 13 to 15% off."}, "notes": ["The lines' areas aren't calculated.", "Scattering by magnons is left out.", "The k-points can move a metal's low modes far: in our tests a denser mesh raised one by half in one metal, and made a large imaginary one real in another.", "Our tests of these vibrations against measurement had no crystal with a partly filled 4f shell in the core.", "The remaining notes are on the crystal's structure and ground state.", "Pr is calculated as trivalent, with its 4f electrons held in the core, so their moment and levels are left out. Its PAW file is pslibrary's, regenerated with an added f projector that was set by agreement with VASP.", "r²SCAN puts the magnetic metals Cr, Fe and Co too low in energy beside many of their compounds, so one that has been made can seem unstable, most of all where that element is among its competing phases.", "r²SCAN can give a metal moments that are too large, or that the real one lacks, and can choose the wrong order."], "caution": "Some of these results are doubtful; see the notes after them.", "structure": {"cell": {"a": 3.997, "c": 5.521}, "sites": [["Pr", "1a", 0, 0, 0], ["Cr", "2e", 0, 0.5, 0.5], ["Si", "2h", 0.5, 0.5, 0.2259], ["C", "1b", 0, 0, 0.5]], "relaxed_in": "r²SCAN", "starting_structure": "a calculated one from the Materials Project"}, "values": {"lines_allowed_by_symmetry": 2, "strongest_line_cm-1": null, "strongest_line_percent_of_area": null, "strongest_line_efficiency_1e-9_per_cm_per_sr": null, "total_efficiency_1e-9_per_cm_per_sr": null, "lines": [{"frequency_cm-1": 293, "symmetry": "Eg", "kinetic_energy_and_motion": "Si 100%"}, {"frequency_cm-1": 318, "symmetry": "A1g", "kinetic_energy_and_motion": "Si 100%"}], "optical_modes_by_where_symmetry_allows_them": {"Raman": "A1g + Eg", "infrared": "3A2u + 4Eu", "neither Raman nor infrared": "B2u"}}, "ground_state": {"method": "r²SCAN", "program": "our DFT code", "energy_above_hull_meV_per_atom": 34, "magnetic_order_without_4f_moments": "antiferromagnetic"}, "notes_on_the_results": {"notes": ["In r²SCAN the crystal has no gap, so any laser would be in resonance.", "A separate calculation of its harmonic spectrum, by frozen waves, found no imaginary mode at its own wavevectors."]}, "run_times": {"this_property": ["Our DFT code, r²SCAN finite-difference Γ-point phonons with their ground state (12 atoms, 486 k-points, spin-polarised): 9.8 min on 16 vCPUs (Intel Xeon)."]}}